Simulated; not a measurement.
{"material": "amorphous In₅₁Zn₂₂Sn₁₈Hf₉ oxide", "family": "amorphous oxide semiconductors", "design": {"base": "In", "second": "Sn", "second_percent": 18, "third": "Hf", "third_percent": 9, "fourth": "Zn", "fourth_percent": 22}, "nominal_atomic_percent": {"Hf": 3.56, "In": 20.2, "O": 60.4, "Sn": 7.13, "Zn": 8.71}, "method": "One cell of this glass, which learned potentials quenched from the melt and DFT then relaxed. One cell's values scatter about the glass's. Springs kept the hot anions from pairing. So fast a quench leaves more disorder than a real glass has, and the composition may really crystallise or unmix. VASP then calculated the cells in r²SCAN+rVV10 at one k-point, without spin. A cell counts as relaxed if no force is over 0.15 eV/Å. A learned potential proposes how the ions follow a strain or a field, and directions in which it slides are pinned. That can leave one cell's modulus a fifth too high. The moduli are Voigt's averages, an upper bound. Neighbours are counted within 1.32 times the cation's usual distance to its three nearest anions, and their means are over the cations. The mean bond length averages each kind of bond's median. The formation energy is from the elements' crystals and molecules, whose runs had their own cutoff and k-meshes, with no correction. The electrons' responses are plain r²SCAN's. The spectrum is of independent electrons on a finer mesh, with the empty bands raised by HSE06's shift. Tauc's line is fitted where α is 30,000 to 200,000 per cm, and no gap is given where it ends well below the cells' lowest transitions. The index is at 633 nm, from ε∞ in a finite field, with that spectrum's dispersion.", "check_against_measurements": {"summary": "Against measurements on dense films and bulk glasses of oxides and oxynitrides, this method's mean error, and its root-mean-square error in a change, were: density 1% low and 5% (45 cases); Young's modulus 18% low and 21% (29 cases); index 1% high and 3% (34 cases); dielectric constant κ 3% low and 37% (76 cases); Tauc gap 13% low and 23% (31 cases, and 1 with no value). Over amorphous materials of all sorts, they were 1% high and 2% for 50 bond lengths, and 1% high and 13% for 53 coordination numbers. No formation energy or thermal conductivity was compared.", "properties": {"density": {"bar": "met", "least_change_taken_as_resolved": "12%"}, "Young's modulus": {"bar": "missed, with an error in a change of 21% (23% among films), against a bar of 11% and 64% for predicting no change", "least_change_taken_as_resolved": "26%"}, "refractive index": {"bar": "missed, with an error in a change of 4.1% among films, against a bar of 3.5% and 19% for predicting no change", "least_change_taken_as_resolved": "7%"}, "dielectric constant κ": {"bar": "missed, with an error in a change of 37% (45% among films), against a bar of 15% and 90% for predicting no change", "least_change_taken_as_resolved": "57%"}, "mean bond length": {"bar": "missed, with an error in a change of 2.7% among films, against a bar of 2% and 22% for predicting no change", "least_change_taken_as_resolved": "4%"}, "mean coordination number": {"bar": "missed, with an error in a change of 13% (15% among films), against a bar of 10% and 69% for predicting no change", "least_change_taken_as_resolved": "17%"}}}, "atoms_in_the_cell": {"Hf": 4, "In": 20, "O": 60, "Sn": 7, "Zn": 8}, "density_g_per_cm3": 6.969, "youngs_modulus_gpa": 114.317, "mean_coordination": 5.641, "mean_bond_length_angstrom": 2.12, "formation_energy_ev_per_atom": -1.977, "bulk_modulus_gpa": 101.94, "shear_modulus_gpa": 43.53, "failures": [], "structure_from_the_learned_potential": {"cubic_cell_side_angstrom": 10.851, "positions_angstrom": {"Hf": [[8.938, 6.047, 0.434], [10.72, 8.307, 8.163], [2.145, 1.862, 8.879], [9.889, 5.755, 6.03]], "In": [[5.433, 8.961, 1.143], [3.18, 7.356, 2.975], [6.95, 9.804, 4.896], [6.393, 1.098, 1.968], [6.823, 6.73, 3.638], [8.593, 3.611, 3.685], [7.692, 2.563, 9.78], [0.961, 7.421, 0.248], [0.002, 6.009, 3.11], [1.343, 2.601, 3.921], [9.681, 0.727, 4.089], [9.805, 1.212, 6.89], [2.908, 4.697, 0.721], [8.911, 9.404, 2.051], [7.795, 6.282, 8.404], [10.332, 0.569, 9.99], [0.571, 4.877, 9.01], [3.137, 1.62, 1.175], [4.052, 6.7, 9.048], [5.115, 1.471, 6.869]], "O": [[4.469, 8.411, 10.147], [9.598, 4.646, 2.132], [6.109, 2.446, 0.353], [0.8, 6.088, 7.2], [5.983, 2.606, 5.382], [8.551, 5.532, 4.533], [10.545, 9.814, 3.393], [3.249, 2.924, 10.376], [6.765, 3.302, 2.77], [4.33, 10.748, 0.747], [0.032, 7.165, 4.779], [2.09, 0.691, 2.863], [0.48, 2.627, 9.976], [9.067, 1.916, 0.484], [0.74, 9.128, 6.505], [5.62, 5.286, 4.735], [3.598, 7.93, 7.171], [8.937, 10.395, 5.733], [2.225, 5.944, 10.012], [5.089, 7.327, 2.298], [8.708, 4.704, 7.379], [5.474, 10.126, 3.224], [8.816, 2.495, 5.464], [4.863, 5.095, 10.339], [4.458, 4.449, 2.14], [9.502, 9.647, 8.872], [2.724, 8.985, 4.131], [6.339, 2.86, 8.166], [10.36, 10.016, 0.674], [5.991, 10.468, 6.668], [1.478, 8.644, 9.402], [10.287, 2.357, 2.96], [10.044, 7.367, 1.574], [3.396, 10.834, 8.557], [7.718, 7.34, 10.19], [0.679, 0.673, 8.042], [2.967, 6.338, 5.001], [1.287, 3.497, 7.629], [8.857, 1.389, 8.639], [9.183, 7.376, 7.038], [5.891, 7.919, 5.162], [10.247, 6.833, 9.569], [10.636, 4.891, 0.048], [3.463, 0.314, 5.754], [7.886, 0.311, 3.148], [0.519, 1.244, 5.347], [7.245, 9.893, 0.706], [1.807, 0.545, 10.657], [5.884, 6.566, 7.85], [1.671, 3.235, 1.81], [8.107, 8.403, 3.704], [2.297, 8.789, 1.211], [4.491, 1.737, 2.948], [0.497, 4.512, 4.877], [7.744, 4.6, 10.335], [3.061, 3.442, 4.813], [7.296, 5.917, 1.737], [3.754, 5.209, 7.366], [3.642, 2.533, 7.73], [1.791, 6.153, 1.986]], "Sn": [[3.681, 10.733, 3.832], [2.16, 4.697, 6.204], [2.974, 9.787, 10.247], [6.159, 4.435, 0.965], [4.803, 6.566, 6.124], [4.953, 3.528, 3.944], [10.59, 3.113, 1.008]], "Zn": [[1.655, 0.01, 6.417], [7.415, 3.37, 6.585], [1.011, 10.077, 1.998], [4.674, 3.719, 8.891], [2.009, 7.924, 5.733], [9.982, 8.844, 5.045], [8.105, 9.188, 9.995], [4.343, 9.662, 7.234]]}}, "structure_relaxed_by_dft": {"cubic_cell_side_angstrom": 10.826, "positions_angstrom": {"Hf": [[8.9, 6.029, 0.433], [10.713, 8.286, 8.118], [2.142, 1.868, 8.85], [9.877, 5.701, 6.003]], "In": [[5.432, 8.922, 1.133], [3.184, 7.321, 2.975], [6.931, 9.794, 4.896], [6.388, 1.074, 1.938], [6.811, 6.71, 3.643], [8.557, 3.582, 3.678], [7.657, 2.546, 9.762], [0.945, 7.405, 0.252], [0.007, 5.975, 3.09], [1.347, 2.591, 3.903], [9.669, 0.717, 4.085], [9.79, 1.201, 6.881], [2.887, 4.692, 0.707], [8.893, 9.365, 2.05], [7.821, 6.373, 8.367], [10.318, 0.555, 9.968], [0.525, 4.879, 8.975], [3.138, 1.627, 1.174], [4.034, 6.697, 9.027], [5.115, 1.47, 6.87]], "O": [[4.466, 8.403, 10.116], [9.55, 4.624, 2.126], [6.067, 2.43, 0.341], [0.816, 6.087, 7.173], [5.991, 2.59, 5.371], [8.528, 5.51, 4.527], [10.519, 9.78, 3.385], [3.236, 2.922, 10.34], [6.742, 3.288, 2.749], [4.329, 10.724, 0.751], [0.05, 7.128, 4.76], [2.084, 0.689, 2.852], [0.463, 2.619, 9.953], [9.031, 1.903, 0.49], [0.731, 9.109, 6.47], [5.612, 5.267, 4.742], [3.574, 7.909, 7.161], [8.911, 10.378, 5.729], [2.201, 5.946, 9.975], [5.085, 7.289, 2.288], [8.723, 4.721, 7.416], [5.469, 10.078, 3.213], [8.83, 2.539, 5.489], [4.836, 5.104, 10.326], [4.431, 4.438, 2.143], [9.483, 9.618, 8.824], [2.718, 8.955, 4.116], [6.312, 2.871, 8.151], [10.332, 9.956, 0.656], [5.992, 10.443, 6.68], [1.467, 8.622, 9.383], [10.265, 2.338, 2.946], [10.012, 7.345, 1.571], [3.405, 0.014, 8.553], [7.677, 7.362, 10.201], [0.69, 0.658, 8.021], [2.972, 6.301, 4.987], [1.263, 3.487, 7.618], [8.833, 1.381, 8.627], [9.182, 7.383, 6.954], [5.868, 7.915, 5.155], [10.156, 6.79, 9.495], [10.636, 4.904, 0.07], [3.476, 0.295, 5.746], [7.863, 0.318, 3.16], [0.53, 1.249, 5.333], [7.221, 9.914, 0.721], [1.787, 0.55, 10.644], [5.887, 6.546, 7.836], [1.665, 3.237, 1.804], [8.096, 8.379, 3.711], [2.303, 8.763, 1.204], [4.487, 1.726, 2.945], [0.502, 4.483, 4.868], [7.733, 4.57, 10.342], [3.064, 3.421, 4.804], [7.269, 5.911, 1.742], [3.758, 5.191, 7.366], [3.61, 2.542, 7.666], [1.79, 6.139, 1.976]], "Sn": [[3.679, 10.7, 3.816], [2.176, 4.664, 6.2], [2.968, 9.771, 10.229], [6.132, 4.424, 0.967], [4.795, 6.558, 6.117], [4.95, 3.513, 3.939], [10.556, 3.105, 1.005]], "Zn": [[1.655, 0.003, 6.377], [7.412, 3.386, 6.594], [1.016, 10.044, 2.001], [4.651, 3.741, 8.842], [1.97, 7.874, 5.693], [9.917, 8.784, 5.031], [8.088, 9.215, 9.977], [4.317, 9.642, 7.204]]}}, "run_times": ["melt and quench on the learned potential PET-MAD-S 1.6 (with VASP's single points, to correct its pressure), 6 runs (98 to 101 atoms): 2,823 to 5,342 s each on 16 vCPUs (AMD EPYC).", "r²SCAN+rVV10 relaxation in VASP, 6 runs (98 to 101 atoms): 1,091 to 7,157 s each on 16 vCPUs (AMD EPYC, Intel Xeon).", "r²SCAN response to a field in VASP, 4 runs (98 to 101 atoms): 1,142 to 3,160 s each on 16 vCPUs (AMD EPYC, Intel Xeon).", "r²SCAN+rVV10 force constants in VASP, 4 runs (98 to 101 atoms): 1,228 to 2,718 s each on 16 vCPUs (AMD EPYC, Intel Xeon).", "r²SCAN+rVV10 elastic constants in VASP, 5 runs (98 to 101 atoms): 2,260 to 5,140 s each on 16 vCPUs (AMD EPYC, Intel Xeon).", "HSE06 levels in VASP, 4 runs (98 to 101 atoms): 257 to 545 s each on 16 vCPUs (AMD EPYC, Intel Xeon).", "r²SCAN optical spectrum in VASP, 4 runs (98 to 101 atoms): 1,442 to 3,052 s each on 16 vCPUs (AMD EPYC).", "r²SCAN+rVV10 elastic constants in VASP, with no result: 9,997 s on 16 vCPUs (AMD EPYC)."]}